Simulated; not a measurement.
{"formula": "Sr4Hf3O10", "space_group": "I4/mmm", "property": "band gap under pressure", "method": {"name": "r²SCAN, from cells of slightly less and more volume with the shape and atoms relaxed, at 0 K", "program": "dft", "known_error": "In our tests of r²SCAN on nine mostly stiff crystals without moments, the gap's dE/d ln V was on average 1.0 eV from the measured one and its dE/dP 7 meV per GPa, though a soft crystal's error per GPa can be many times that."}, "notes": ["The slopes leave out spin–orbit coupling, which can change them.", "The remaining notes are on the crystal's structure and ground state.", "The gap in r²SCAN is typically 20 to 30% too narrow, by our tests."], "caution": "Some of these results are doubtful; see the notes after them.", "structure": {"cell": {"a": 4.112, "c": 29.123}, "sites": [["Sr", "4e", 0, 0, 0.2957], ["Sr", "4e", 0, 0, 0.4303], ["Hf", "2a", 0, 0, 0], ["Hf", "4e", 0, 0, 0.1424], ["O", "4c", 0, 0.5, 0], ["O", "4e", 0, 0, 0.0708], ["O", "4e", 0, 0, 0.2132], ["O", "8g", 0, 0.5, 0.1409]], "relaxed_in": "r²SCAN", "starting_structure": "a calculated one from the Materials Cloud three-dimensional crystals database, as copied in the data set Massive Atomic Diversity"}, "values": {"gap_slope_with_pressure_meV_per_GPa": 10.4, "gap_slope_with_log_volume_eV": -1.6, "least_direct_gap_slope_with_log_volume_eV": -0.08, "hydrostatic_bulk_modulus_GPa": 153}, "ground_state": {"method": "r²SCAN", "program": "dft", "energy_above_hull_meV_per_atom": 30, "band_gap_eV": 4.3, "band_gap_with_spin_orbit_eV": 4.27, "magnetic_order": "none"}, "notes_on_the_results": {"notes": ["With 2% less and more volume (steps of 0.02 in ln V), and the shape and atoms relaxed, the pressure changes by +3.19 and −2.93 GPa, which is a bulk modulus of 153 GPa. Each 1% of volume changes a by 0.32% and c by 0.35%.", "The r²SCAN gap changes by +31 meV when squeezed and by −33 meV when stretched, so dE/d ln V is −1.60 eV and dE/dP is 10.4 meV per GPa.", "The least direct gap changes by −1 meV when squeezed and by −4 meV when stretched, so its dE/d ln V is −0.08 eV and its dE/dP is 0.5 meV per GPa. The two sides differ, so that slope is rough.", "A slope of under 1 eV in the volume is within the method's error, so even its sign is unsure.", "The remaining notes are on the crystal's structure and ground state.", "Another structure of this formula, one from the Materials Project in space group Cmce, lies 20 meV per atom below the crystal."]}, "run_times": {"this_property": ["r²SCAN relaxation in a fixed cell, 5 runs (17 atoms, 243 k-points): from 8 s (1 step) to 55 s (5 steps) on 16 vCPUs, summing to 2.3 min.", "r²SCAN single point with band energies, 3 runs (17 atoms, 49 k-points, bands at 35 k-points): 21 to 22 s each on 4 vCPUs (AMD EPYC), summing to 65 s.", "Together these used 41 vCPU-minutes."]}}